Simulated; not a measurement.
{"material": "anatase TiO₂ with 2 Al for Ti and 1 O vacancy in 8 formula units, in the lowest arrangement found, as a (101) film at +2% biaxial strain", "wanted": "its permittivity, soft modes and gap, as a capacitor's dielectric", "series": ["anatase TiO₂ with 2 Al for Ti and 1 O vacancy in 8 formula units, in the lowest arrangement found, as a (hkl) film at +2% biaxial strain: the film's plane changes", "anatase TiO₂ with 2 Al for Ti and 1 O vacancy in 8 formula units, in the lowest arrangement found, as a (101) film under biaxial strain: the strain changes"], "method": "Plane-wave PAW DFT in VASP 6.6.1 (a patched build, r10), at 0 K and without spin, in a neutral periodic cell, Ti₆Al₂O₁₅. It has a cutoff of 600 eV, mostly the GW potentials, a correction for Pulay stress, and 8 k-points, moved a quarter of a step off Γ. The learned potential PET-MAD relaxed all 13 distinct arrangements of the added and missing atoms, and the film keeps the stress-free cell's. It then searched for distortions from 33 shaken starts, and PBEsol relaxed its lowest minimum. The arrangements had two searches, of which the second and longer favoured symmetric ones, and replaced the first only if PBEsol put it 3 meV per formula unit lower. Each functional relaxed the atoms and the lattice itself, and went on downhill wherever a vibration at Γ was unstable, alone or with a strain, whose stiffness was taken from the learned potential. So only distortions with this cell's period were tried. The film is a bulk cell with no surfaces, which can stretch and shear out of its plane. Its strain is counted from the stress-free cell's lattice in the same functional, with the shear that its dopants' order gives it, and is positive in tension. Force constants are by central differences: along all 66 directions in PBEsol, and along the soft and polar ones (13 in r²SCAN+rVV10 and 17 in the LDA) in the others, with PBEsol's between the rest. Optical permittivities and Born charges are by perturbation theory, which VASP doesn't have for meta-GGAs. So each permittivity that is labelled r²SCAN+rVV10 has that functional's structure and forces, but PBEsol's optical part and Born charges on that structure. For fields of 1 MV/cm, the atoms are relaxed at fixed strain under the field's forces on their zero-field Born charges, with the symmetry that the field leaves. Gaps are on a finer mesh through Γ. A hybrid's is for the r²SCAN+rVV10 structure, as PBEsol's gap there plus the hybrid's change from it on a coarse mesh. The dielectric-dependent hybrid is PBE0 with its share of exact exchange set to 1 over PBEsol's mean optical permittivity there.", "definitions": "Permittivities are relative and at fixed strain, for one domain with classical ions at 0 K, and have no part from moving walls, hopping defects or carriers. a, b and c are the conventional axes of the ideal anatase structure, as this cell deforms them. Where it shears them, values along a, b and c are along the three perpendicular directions that lie nearest to them. A mean is a third of the trace. A numerical range is for every force constant being 0.1 eV/Å² stiffer or softer, and a permittivity is given as over a value where a direction that carries a dipole is too flat to resolve. The permittivity between two fields is the change in electric displacement over the change in field, each applied to the relaxed cell. An axis's soft mode is the lowest transverse vibration that gives at least a tenth of the ions' permittivity along it, or else the one that gives most. Where several give about a tenth, a slight change in the forces can change which that is. Even with no strain, a film's plane can split equal vibrations, and so their share. A negative frequency is an imaginary one. A polar distortion is one that allows a polarisation which the ions on their ideal sites wouldn't, and may be only a dopant's off-centring. Shifts are from the nearest ideal sites, less the anions' mean shift. Their polarisation has no part from the electrons, and includes that of the atoms that move around a dopant or vacancy, which isn't ferroelectricity. Space groups hold within 0.012 Å, and coordinations are Hoppe's effective ones. A cell's framework is the bonds of the cations on Ti's sites, up to 1.3 times each one's mean length. The cell counts as its phase while it keeps most of the ideal framework's bonds, gains few others, and keeps roughly its shape, so it may be tilted, distorted, or rebuilt around a dopant.", "known_errors": ["Against measurements, where the first method is judged by marks that were set beforehand. In these checks alone, a cell with any polar distortion counts as having a 1/ε of 0, since none of the measured crystals is ferroelectric.", "1/ε of rutile, anatase, SnO₂ and GeO₂ at room temperature, in r²SCAN+rVV10, PBEsol and the LDA: 7 values are off by a mean 27%, 31% and 21%, or with signs −23%, −31% and −19% (mark 20%). That misses.", "1/ε of rutile, titanates and BaZrO₃ under 50 K, in r²SCAN+rVV10, PBEsol and the LDA: 6 values are off by a mean 32%, 49% and 31%, or with signs −27%, −49% and −2.7% (mark 20%). That misses.", "1/ε between undoped oxides or their axes, in r²SCAN+rVV10, PBEsol and the LDA: 20 changes are off by 23%, 24% and 26% of their mean size (mark 50%); the sign is right in 20, 20 and 20 of 20 (mark 80%). That passes. Scored again afterwards, with each polar cell's own permittivity: 20 changes are off by 24%, 26% and 26% of their mean size; the sign is right in 20, 19 and 20 of 20.", "1/ε with doping or alloying, in rutile, perovskites and MgO, where Al in rutile has only a sign, in r²SCAN+rVV10, PBEsol and the LDA: 7 changes are off by 132%, 122% and 136% of their mean size (mark 50%); the sign is right in 8, 5 and 7 of 10 (mark 80%). That misses. Scored again afterwards, with each polar cell's own permittivity: 7 changes are off by 62%, 72% and 63% of their mean size; the sign is right in 8, 6 and 7 of 10.", "Anatase's soft mode under strain, with no measurement on strained rutile, in r²SCAN+rVV10, PBEsol and the LDA: 3 changes are off by 113%, 121% and 62% of their mean size (mark 50%); the sign is right in 3, 3 and 3 of 3 (mark 100%). That misses.", "SrTiO₃'s permittivity between ±1 MV/cm at room temperature, from a fit that is probably extrapolated, and which of two directions in rutile a field lowers more, in r²SCAN+rVV10, PBEsol and the LDA: 1 value is off by 39%, 54% and 17%, or with signs 39%, 54% and 17% (mark 30%); the sign is right in 1, 1 and 1 of 1 (mark 100%). That misses.", "Undoped oxides' soft modes at room temperature, in r²SCAN+rVV10, PBEsol and the LDA: 11 values are off by a mean 17%, 27% and 15%, or with signs −14%, −27% and −9% (mark 15%). That misses.", "Lattice constants from rutile to RuO₂, IrO₂ and SnO₂, in r²SCAN+rVV10, PBEsol and the LDA: 6 changes are off by 10%, 17% and 16% of their mean size (mark 20%); the sign is right in 6, 6 and 6 of 6 (mark 100%). That passes.", "Undoped oxides' lattice constants at room temperature, in r²SCAN+rVV10, PBEsol and the LDA: 12 values are off by a mean 0.2%, 0.3% and 1.2%, or with signs −0.2%, −0.3% and −1.2% (mark 0.5%). That passes.", "Undoped oxides' optical permittivity, which for the first method is PBEsol's on its structure, in r²SCAN+rVV10, PBEsol and the LDA: 7 values are off by a mean 15%, 16% and 15%, or with signs 15%, 16% and 15% (mark 10%). That misses.", "Undoped oxides' gaps, mostly optical ones, in HSE06, the dielectric-dependent hybrid, r²SCAN+rVV10, PBEsol and the LDA: 18 values are off by a mean 8%, 6%, 29%, 42% and 40%, or with signs −2.6%, 3.0%, −29%, −42% and −40% (mark 10%); 11 changes are off by 38%, 20%, 38%, 48% and 43% of their mean size (mark 50%); the sign is right in 10, 11, 10, 9 and 10 of 11 (mark 80%). That passes.", "A ferroelectric cell's permittivity is that of one frozen domain. So a dopant or strain that makes it more polar can lower it here, and yet raise it at room temperature, by bringing the Curie point nearer. No such permittivity has a check against measurements.", "A finer k-mesh moved a soft mode's force constant by up to 0.1 eV/Å² in rutile, anatase and SrTiO₃, which is about 3% of a permittivity of 100, and 30% of one of 1,000. Equivalent axes can differ by as much. Four cases were repeated whole on finer meshes, which moved their gaps by under 1%.", "In the first 63 repeats in Quantum ESPRESSO, with other potentials, PBEsol's 1/ε differed by a median 3%. Soft crystals differed more: KTaO₃'s permittivity was about 330 here and 2,500 there, and BaO's 109 and 75.", "A doped cell is one arrangement, and not an average over them. So the arrangement, and the cell's shape, can decide the sign of a change, and of a trend with the share.", "The learned potential slightly favours polar forms. Of the first 135 cells that were searched again from another seed, two ended lower, by 1 and 4 meV per formula unit. "], "doubts": ["Some of these results are doubtful; see the notes after them."], "static_permittivity_along_a_b_c": {"r²SCAN+rVV10": [16.1, 23.4, 18.8], "PBEsol": [16.1, 23.8, 18.7], "LDA": [16.2, 23.6]}, "principal_static_permittivities": {"r²SCAN+rVV10": [14.7, 24.3], "PBEsol": [14.6, 24.6], "LDA": [14.7, 20.0, 24.5]}, "optical_permittivity_along_a_b_c": {"PBEsol on the r²SCAN+rVV10 structure": [5.62, 5.5, 5.52], "PBEsol": [5.48, 5.36, 5.44], "LDA": [5.66, 5.58, 5.6]}, "normal to the film": {"static_permittivity's_numerical_range": {"r²SCAN+rVV10": [15.5, 15.7], "PBEsol": [15.2, 15.4], "LDA": [15.7, 16.2]}, "polarisation_gained_in_each_field_uC_per_cm2": {"r²SCAN+rVV10": [1.29, 1.29], "PBEsol": [1.27, 1.27], "LDA": [1.31, 1.31]}, "energy_stored_in_each_field_J_per_cm3": {"r²SCAN+rVV10": [0.64, 0.64], "PBEsol": [0.64, 0.64], "LDA": [0.65, 0.65]}}, "soft_mode_along_a_b_c_per_cm": {"r²SCAN+rVV10": [289, 79, 322], "PBEsol": [531, 63, 319], "LDA": [286, 82, 82]}, "its_share_of_the_ions'_permittivity": {"r²SCAN+rVV10": [0.1, 0.16, 0.24], "PBEsol": [0.11, 0.26, 0.27], "LDA": [0.12, 0.2, 0.12]}, "the_cell's_lowest_and_highest_optical_vibration_per_cm": {"PBEsol": [63, 920]}, "gap_eV": {"r²SCAN+rVV10": 3.13, "PBEsol": 2.76, "LDA": 2.72, "HSE06": 4.37, "dielectric-dependent hybrid": 4.44}, "dielectric-dependent_hybrid's_share_of_exact_exchange": 0.18, "space_group": {"r²SCAN+rVV10": "P-1", "PBEsol": "P-1", "LDA": "P-1"}, "a_b_c_A": {"r²SCAN+rVV10": [3.35, 3.695, 10.454], "PBEsol": [3.385, 3.719, 10.439], "LDA": [3.332, 3.649, 10.36]}, "angles_deg": {"r²SCAN+rVV10": [77.3, 95.4, 90.7], "PBEsol": [77.9, 94.6, 90.9], "LDA": [76.8, 95.7, 90.7]}, "volume_per_formula_unit_A3": {"r²SCAN+rVV10": 31.42, "PBEsol": 32.02, "LDA": 30.51}, "mean_polar_shift_of_Ti_along_a_b_c_A": {"r²SCAN+rVV10": [0.0, 0.0, 0.0], "PBEsol": [0.0, 0.0, 0.0], "LDA": [0.0, 0.0, 0.0]}, "as_a_film": {"normal_along_a_b_c": [0.94, -0.04, 0.35], "mean_stress_in_the_plane_GPa": {"r²SCAN+rVV10": 4.9, "PBEsol": 4.7, "LDA": 4.9}}, "what_explains_them_in_r²SCAN+rVV10": {"by_element": {"Al": {"mean_bond_A": 1.823, "shortest_bond_A": 1.776, "coordination": 4.7, "largest_shift_A": 0.31, "mean_PBEsol_born_charge_along_a_b_c_e": [3.4, 2.77, 3.65]}, "Ti": {"mean_bond_A": 1.935, "shortest_bond_A": 1.787, "coordination": 5.2, "largest_shift_A": 0.5, "mean_PBEsol_born_charge_along_a_b_c_e": [5.21, 5.09, 4.84]}, "O": {"largest_shift_A": 1.31, "mean_PBEsol_born_charge_along_a_b_c_e": [-2.54, -2.4, -2.42]}}, "framework's_bonds": {"ideal": 45, "lost": 1, "new": 0}, "cations_on_the_sites_beside_each_anion_vacancy": ["Al Ti Ti"], "valence_edge": {"over_the_mean_potential_at_the_oxygen_cores_eV": 122.19, "elements'_shares": {"O": 0.95}}, "conduction_edge": {"over_the_mean_potential_at_the_oxygen_cores_eV": 125.32, "elements'_shares": {"Ti": 0.97}}}, "changes": {"from": "anatase TiO₂ with 2 Al for Ti and 1 O vacancy in 8 formula units, in the lowest arrangement found, as a (101) film at 0% biaxial strain", "1000 over the static permittivity normal to the film": {"r²SCAN+rVV10": -1.1, "PBEsol": 1.1, "LDA": 1.1, "methods_agree_on_the_sign": "no"}, "1000 over the mean static permittivity": {"r²SCAN+rVV10": -2.8, "PBEsol": -0.2, "LDA": -3.0, "methods_agree_on_the_sign": "too close to tell"}, "the permittivity between fields of ±1 MV/cm normal to the film": {"r²SCAN+rVV10": 0.3, "PBEsol": -0.3, "LDA": -0.4, "methods_agree_on_the_sign": "too close to tell"}, "the gap, in eV": {"r²SCAN+rVV10": -0.04, "PBEsol": -0.01, "LDA": -0.03, "HSE06": -0.05, "dielectric-dependent hybrid": -0.04, "methods_agree_on_the_sign": "too close to tell"}}, "r²SCAN+rVV10_structure": {"cell_A": [[3.321, 3.673, 0.252], [3.371, -3.668, -0.606], [0.444, -1.101, -10.387]], "fractional_positions": {"Al": "0.9678 0.5081 0.5025; 0.7931 0.7311 0.2403", "Ti": "0.5534 0.9210 0.5140; 0.2075 0.3182 0.2288; 0.0727 0.9994 0.9937; 0.1843 0.7310 0.7509; 0.6882 0.2398 0.7491; 0.5766 0.5082 0.9919", "O": "0.0199 0.4801 0.3330; 0.8427 0.5877 0.6649; 0.9133 0.9319 0.8228; 0.3804 0.1196 0.3714; 0.3671 0.2045 0.0700; 0.3938 0.0346 0.6728; 0.9377 0.0638 0.1699; 0.2830 0.6388 0.5696; 0.3606 0.8104 0.9240; 0.4002 0.4287 0.8188; 0.8232 0.1753 0.5729; 0.9182 0.6514 0.0779; 0.7410 0.7590 0.4098; 0.8476 0.3073 0.9199; 0.4778 0.6003 0.1732"}}, "notes_on_the_results": {"doubts": ["The anatase cell may be better seen as another phase, since in r²SCAN+rVV10 2 of its Ti's octahedra have twisted into trigonal prisms.", "The anatase cell is at the edge of what counts as that phase, since in the LDA its bonds or its shape have changed by more than the search itself allowed.", "The dopants have one of several orientations to the film, the same at every strain."]}, "run_times": ["a search with the learned potential PET-MAD, 2 runs (23 atoms): 93 to 185 s each on 16 vCPUs (AMD EPYC).", "a search with the learned potential PET-MAD (23 atoms): 278 s on 32 vCPUs (AMD EPYC).", "PBEsol relaxation in VASP, 7 runs (23 atoms): 93 to 227 s each on 16 vCPUs (AMD EPYC, Intel Xeon).", "PBEsol forces on displaced atoms in VASP, 6 runs (23 atoms): 704 to 1,176 s each on 16 vCPUs (AMD EPYC, Intel Xeon).", "r²SCAN+rVV10 relaxation in VASP, 2 runs (23 atoms): 713 to 908 s each on 16 vCPUs (AMD EPYC).", "PBEsol permittivity and Born charges by perturbation theory in VASP, 3 runs (23 atoms): 581 to 1,243 s each on 16 vCPUs (AMD EPYC).", "r²SCAN+rVV10 forces on displaced atoms in VASP, 5 runs (23 atoms): 364 to 1,080 s each on 16 vCPUs (AMD EPYC, Intel Xeon).", "r²SCAN+rVV10 relaxation under constant forces in VASP (23 atoms): 1,134 s on 16 vCPUs (AMD EPYC).", "r²SCAN+rVV10 levels on a fine mesh in VASP (23 atoms): 396 s on 16 vCPUs (AMD EPYC).", "PBEsol relaxation under constant forces in VASP (23 atoms): 206 s on 16 vCPUs (AMD EPYC).", "PBEsol levels on a fine mesh in VASP, 3 runs (23 atoms): 126 to 274 s each on 16 vCPUs (AMD EPYC).", "LDA relaxation in VASP, 2 runs (23 atoms): 213 to 265 s each on 16 vCPUs (AMD EPYC).", "LDA forces on displaced atoms in VASP, 6 runs (23 atoms): 81 to 466 s each on 16 vCPUs (AMD EPYC, Intel Xeon).", "LDA permittivity and Born charges by perturbation theory in VASP (23 atoms): 581 s on 16 vCPUs (AMD EPYC).", "LDA relaxation under constant forces in VASP (23 atoms): 189 s on 16 vCPUs (AMD EPYC).", "LDA levels on a fine mesh in VASP (23 atoms): 228 s on 16 vCPUs (AMD EPYC).", "HSE06 single point in VASP, 2 runs (23 atoms): 569 to 661 s each on 32 vCPUs (AMD EPYC, Intel Xeon).", "dielectric-dependent hybrid single point in VASP (23 atoms): 502 s on 32 vCPUs (AMD EPYC)."]}